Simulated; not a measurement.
{"formula": "Tl3Sc3PaS8", "space_group": "R-3m", "property": "phonon spectrum", "method": {"name": "harmonic phonons by finite displacements in r²SCAN+rVV10", "program": "The DFT code for the forces and phonopy 4.13 for the interpolation, with our own scripts for the force constants and sums", "known_error": "In our tests of r²SCAN on magnetic insulators, mostly with a U, the highest optical frequency at Γ, without any longitudinal shift, was typically 1% from the measured one and at worst 35% (17 crystals), and the entropy, which lacks the spins' part, up to 22% too low (4)."}, "notes": ["The force constants are from frozen waves at 6 distinct wavevectors, on a superlattice that is at least 15 Å across.", "Its magnetic state has less symmetry than its space group, as has any distortion that comes with it, which can split modes, and where it makes two kinds of one named point, the softer is listed.", "The band gap in r²SCAN+rVV10 is too small for Born charges, so the LO–TO splitting is left out near Γ, and the top of each band of modes may be too low. So may the highest frequency, and any gap between the bands may be too wide or not be real.", "The sums over the modes are given whether or not the crystal survives to each temperature, and leave out anharmonicity, thermal expansion and the spins' part.", "An instability between the calculated wavevectors could be missed, as could a weak one to a uniform strain.", "The Debye temperature is that of a Debye spectrum with the same mean frequency, and can lie far from the usual one, which rests on the sound waves.", "The dispersion's lines are in the reciprocal axes of the conventional cell, and run from Γ up to the wave that doubles the primitive cell. A point with * is interpolated, which is least sure for the lowest branches, and can make a real mode imaginary. The moments make some equivalent directions unlike. Each line is only one of those, and its indices don't say which. Without the LO–TO splitting, its longitudinal modes may be too low at ζ = 0, and any interpolated point is less sure.", "Wavevectors q are in the reciprocal axes of the conventional cell.", "The vibrations are calculated without spin–orbit coupling, which can shift them with such heavy atoms.", "The remaining notes are on the crystal's structure and ground state.", "Few compounds of Pa have been made, so a missing competing phase is likelier than usual.", "A partly filled 5f shell has several states in r²SCAN, and a calculation can end in one that is up to 0.1 eV per atom above the lowest, with another gap and another ranking of the magnetic orders.", "r²SCAN puts the filled 5f levels of protactinium too high and the empty ones too low, so the real gap may be much wider than r²SCAN's.", "The ground state's band edges weren't searched for again with spin–orbit coupling, so its gap with that may be too wide. The ground state's two gaps alone don't show whether spin–orbit coupling has inverted the bands.", "With spin–orbit coupling a gap in r²SCAN+rVV10 is usually too narrow, unless the bands are inverted, so it needn't be nearer the real one than the gap without.", "r²SCAN+rVV10 can choose the wrong magnetic order, or give one to a crystal that really has none."], "caution": "Some of these results are doubtful; see the notes after them.", "structure": {"cell": {"a": 7.637, "c": 22.379}, "sites": [["Tl", "9d", 0.5, 0, 0.5], ["Sc", "9e", 0.5, 0, 0], ["Pa", "3a", 0, 0, 0], ["S", "6c", 0, 0, 0.2709], ["S", "18h", 0.1602, 0.8398, 0.602]], "relaxed_in": "r²SCAN+rVV10", "starting_structure": "a calculated one from the Alexandria database"}, "values": {"has_imaginary_modes": false, "highest_frequency_cm-1": 341, "optical_frequencies_at_gamma_cm-1": [25, 35, 35, 44, 44, 45, 45, 51, 65, 83, 104, 104, 120, 120, 156, 181, 181, 195, 200, 205, 205, 212, 212, 214, 217, 217, 221, 229, 229, 242, 242, 243, 247, 247, 274, 274, 280, 280, 282, 283, 292, 304], "frequencies_at_zone_boundary_cm-1": {"q = (0, 0, 3/2)": [26, 31, 31, 38, 38, 38, 38, 49, 49, 57, 59, 68, 99, 107, 107, 128, 128, 159, 184, 185, 185, 190, 190, 193, 198, 203, 203, 222, 222, 224, 231, 231, 242, 242, 248, 248, 251, 267, 275, 275, 290, 294, 296, 296, 341], "q = (0, 1/2, 1)": [27, 29, 34, 36, 36, 42, 42, 44, 54, 56, 67, 88, 93, 96, 101, 117, 148, 150, 165, 169, 188, 207, 208, 209, 218, 219, 225, 226, 228, 234, 234, 237, 241, 254, 256, 259, 261, 263, 264, 269, 269, 282, 290, 294, 299], "q = (1/2, 0, 1/2)": [28, 34, 36, 37, 39, 42, 43, 49, 50, 62, 67, 93, 101, 102, 114, 124, 148, 155, 169, 173, 190, 190, 198, 200, 208, 217, 220, 223, 234, 234, 234, 238, 243, 250, 256, 259, 262, 265, 266, 268, 269, 282, 295, 311, 321]}, "dispersion_cm-1": {"(ζ, 0, 0)": {"ζ = 0": [0, 0, 0, 25, 35, 35, 44, 44, 45, 45, 51, 65, 83, 104, 104, 120, 120, 156, 181, 181, 195, 200, 205, 205, 212, 212, 214, 217, 217, 221, 229, 229, 242, 242, 243, 247, 247, 273, 274, 280, 280, 282, 283, 292, 304], "ζ = 3/4*": [28, 32, 34, 37, 38, 45, 46, 50, 53, 54, 62, 71, 96, 106, 118, 122, 124, 162, 179, 180, 186, 194, 196, 201, 208, 210, 217, 223, 228, 229, 232, 242, 243, 244, 249, 250, 254, 265, 267, 270, 283, 288, 293, 310, 321], "ζ = 3/2": [27, 29, 34, 36, 36, 42, 42, 44, 54, 56, 67, 88, 93, 96, 101, 117, 148, 150, 165, 169, 188, 207, 208, 209, 218, 219, 225, 226, 228, 234, 234, 237, 241, 254, 256, 259, 261, 263, 264, 269, 269, 282, 290, 294, 299]}, "(ζ, ζ, 0)": {"ζ = 0": [0, 0, 0, 25, 35, 35, 44, 44, 45, 45, 51, 65, 83, 104, 104, 120, 120, 156, 181, 181, 195, 200, 205, 205, 212, 212, 214, 217, 217, 221, 229, 229, 242, 242, 243, 247, 247, 273, 274, 280, 280, 282, 283, 292, 304], "ζ = 1/3*": [32, 33, 34, 35, 38, 41, 43, 46, 51, 59, 81, 82, 101, 102, 111, 120, 149, 150, 166, 182, 183, 200, 205, 208, 212, 216, 219, 226, 232, 233, 237, 239, 240, 256, 257, 258, 262, 263, 264, 269, 276, 281, 299, 301, 305], "ζ = 1/2": [27, 29, 34, 36, 36, 42, 42, 44, 54, 56, 67, 88, 93, 96, 101, 117, 148, 150, 165, 169, 188, 207, 208, 209, 218, 219, 225, 226, 228, 234, 234, 237, 241, 254, 256, 259, 261, 263, 264, 269, 269, 282, 290, 294, 299]}, "(0, 0, ζ)": {"ζ = 0": [0, 0, 0, 25, 35, 35, 44, 44, 45, 45, 51, 65, 83, 104, 104, 120, 120, 156, 181, 181, 195, 200, 205, 205, 212, 212, 214, 217, 217, 221, 229, 229, 242, 242, 243, 247, 247, 273, 274, 280, 280, 282, 283, 292, 304], "ζ = 3/4*": [21, 21, 25, 36, 36, 42, 43, 43, 47, 47, 55, 67, 93, 105, 105, 124, 124, 157, 182, 182, 193, 196, 199, 199, 200, 207, 207, 220, 220, 223, 230, 230, 244, 244, 245, 245, 250, 265, 278, 278, 283, 290, 290, 293, 326], "ζ = 3/2": [26, 31, 31, 38, 38, 38, 38, 49, 49, 57, 59, 68, 99, 107, 107, 128, 128, 159, 184, 185, 185, 190, 190, 193, 198, 203, 203, 222, 222, 224, 231, 231, 242, 242, 248, 248, 251, 267, 275, 275, 290, 294, 296, 296, 341]}}, "density_of_states": {"bin_width_cm-1": 20, "percent_of_modes": [0, 11, 11, 3, 4, 5, 3, 2, 5, 5, 10, 11, 11, 9, 6, 3, 0, 0]}, "mean_frequency_cm-1": 172, "mean_frequency_by_element_cm-1": {"Tl": 42, "Sc": 201, "Pa": 102, "S": 218}, "debye_temperature_of_the_mean_frequency_K": 329, "widest_gap_cm-1": 0, "zero_point_energy_meV_per_atom": 31.9, "vibrational_free_energy_meV_per_atom": {"50 K": 31, "100 K": 25, "200 K": 3, "298 K": -29, "600 K": -171, "1000 K": -419}, "vibrational_entropy_J_per_K_mol_atoms": {"50 K": 6.4, "100 K": 14.3, "200 K": 27.2, "298 K": 36.1, "600 K": 52.9, "1000 K": 65.5}, "isochoric_heat_capacity_J_per_K_mol_atoms": {"50 K": 8.0, "100 K": 15.2, "200 K": 21.4, "298 K": 23.2, "600 K": 24.5, "1000 K": 24.8}, "isochoric_specific_heat_at_298_K_J_per_g_K": 0.282, "mean_on_site_force_constant_N_per_m": {"Tl": 25, "Sc": 121, "Pa": 218, "S": 96}, "rms_displacement_along_one_axis_at_298_K_Å": {"Tl": 0.159, "Sc": 0.096, "Pa": 0.094, "S": 0.099}, "rms_displacement_along_one_axis_at_0_K_Å": {"Tl": 0.046, "Sc": 0.048, "Pa": 0.032, "S": 0.053}, "rms_displacement_by_axis_at_298_K_Å": {"Tl": {"c": 0.156, "perpendicular to c": 0.16}, "Sc": {"c": 0.11, "perpendicular to c": 0.087}, "Pa": {"c": 0.12, "perpendicular to c": 0.079}, "S": {"c": 0.105, "perpendicular to c": 0.096}}}, "ground_state": {"method": "r²SCAN+rVV10", "program": "dft", "energy_above_hull_meV_per_atom": 38, "magnetic_order": "antiferromagnetic", "kind_of_order_is_decided_in_this_method": false}, "notes_on_the_results": {"notes": ["With so small a gap the electrons are smeared by 0.15 eV, as a metal's are, which can put some of them across it.", "The zone's boundary is listed only where a wave doubles the cell. The softest mode there has 100% of its kinetic energy on Tl, and moves the atoms mostly perpendicular to c. Tl moves furthest.", "The spectrum has no gap wider than 6 cm⁻¹.", "The forces are those of its calculated antiferromagnetic order at 0 K.", "The remaining notes are on the crystal's structure and ground state.", "The ground state's moments on protactinium are the spins alone, without the orbital moments that spin–orbit coupling brings. The real moments on protactinium, and their order, may be quite different, or they may vanish.", "The magnetic order is undecided, since the states that were compared may fill their orbitals differently."]}, "run_times": {"this_property": ["r²SCAN+rVV10 single point, 128 runs (spin-polarised): from 1.8 min (30 atoms, 64 k-points) to 88 min (60 atoms, 32 k-points) on 16 vCPUs, summing to 42 h.", "phonopy, phonon spectrum and thermal properties from given force constants (15 atoms): 2 s on 4 vCPUs (AMD EPYC).", "phonopy, phonon density of states from given force constants (15 atoms): 1 s on 4 vCPUs (AMD EPYC).", "phonopy, phonon dispersion from given force constants (15 atoms): 1 s on 4 vCPUs (AMD EPYC).", "Together these used 669 vCPU-hours."]}}